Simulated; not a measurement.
{"formula": "K2PdBr6", "space_group": "Fm-3m", "property": "spin–orbit splittings at the band edges", "method": {"name": "r²SCAN with spin–orbit coupling", "program": "dft", "known_error": "In our tests on 11 semiconductors with no atom heavier than tellurium, r²SCAN's split-off energies were typically 5% under the measured ones (in Carrier and Wei, arXiv:cond-mat/0403409), while its gaps are usually too narrow, and its spin splittings have had only one test against measurement (Sakano et al., arXiv:1205.3005)."}, "notes": ["The bands, and so the gap, were made self-consistent with spin–orbit coupling, with no atom moved.", "The crystal has an inversion, which with time reversal keeps every level twofold, so no band's spins are split."], "caution": "The crystal's structure or ground state is in some doubt; see the notes after the results.", "structure": {"cell": {"a": 10.183}, "sites": [["K", "8c", 0.25, 0.25, 0.25], ["Pd", "4a", 0, 0, 0], ["Br", "24e", 0.2432, 0, 0]], "relaxed_in": "r²SCAN+rVV10", "starting_structure": "a calculated one from the Materials Project"}, "values": {"r²SCAN_gap_without_the_coupling_eV": 0.51, "r²SCAN_gap_with_the_coupling_eV": 0.44, "valence_top_at": "Γ", "conduction_bottom_at": "X", "valence_split_off_energy_eV": 0.28, "valence_spin_splitting_meV": 0, "valence_spin_splitting_coefficient_α_eV_Å": 0, "conduction_spin_splitting_meV": 0, "conduction_spin_splitting_coefficient_α_eV_Å": 0}, "ground_state": {"method": "r²SCAN+rVV10", "program": "dft", "energy_above_hull_meV_per_atom": 0, "magnetic_order": "none"}, "notes_on_the_results": {"notes": ["Without the coupling, the valence edge at Γ is a threefold level. With it, the edge there is fourfold, counting spins, and a twofold level lies 283 meV lower, which is the split-off energy.", "Without the coupling, the conduction edge isn't a threefold level that lies clear of the other bands, so it gets no split-off energy.", "The remaining notes are on the crystal's structure and ground state.", "In r²SCAN+rVV10, a gap as narrow as this crystal's is often half the real one, or less."]}, "run_times": {"this_property": ["r²SCAN single point, 2 runs (9 atoms): 8 s (4×4×4 k-mesh) and 10 s (5×5×5 k-mesh) on 4 vCPUs (Intel Xeon).", "r²SCAN single point with band energies, 2 runs (9 atoms, 5×5×5 k-mesh): 9 s (bands at 33 k-points) and 10 s (bands at 6 k-points) on 4 vCPUs (Intel Xeon).", "r²SCAN+SOC single point with band energies (9 atoms, 4×4×4 k-mesh, with a search for the band edges over many further k-points): 7 s on 16 vCPUs (Intel Xeon).", "Together these used 4.3 vCPU-minutes."]}}